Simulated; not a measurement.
{"formula": "Ba6Ni5O15", "space_group": "R32", "property": "electric field gradients and quadrupole couplings", "method": {"name": "r²SCAN+U (U = 2.4 eV on Ni)", "program": "our DFT code", "known_error": "In our tests on 74 crystals, none a known magnet or with a U, 83 quadrupole couplings lay typically 10% from the measured ones, but small ones can be far off, and in four salts with nearly degenerate d orbitals Fe's Mössbauer splittings were mostly 1.6 to 3 times too large."}, "notes": ["The gradients are for atoms at rest. Vzz is the tensor's principal value of largest size. A coupling is the size of eQVzz/h, for the isotope's tabulated quadrupole moment Q (Stone, IAEA, INDC(NDS)-0833, 2021). A site's number counts its element's sites in the structure's order.", "The gradients are those of the magnetic state, whose order, uneven filling of the orbitals or slight distortion can give a site a gradient or an asymmetry that the structure's symmetry forbids. Where it makes a site's atoms differ, the largest is given. An NQR line leaves out the hyperfine field of that order, which would split it.", "The remaining notes are on the crystal's structure and ground state.", "In our tests on oxides of divalent Mn or Ni, the gap in r²SCAN with a U was mostly too narrow, by up to 1.8 eV.", "r²SCAN+U can choose the wrong magnetic order, or give one to a crystal that really has none."], "caution": "Some of these results are doubtful; see the notes after them.", "structure": {"cell": {"a": 9.937, "c": 12.726}, "sites": [["Ba", "9d", 0.6487, 0, 0], ["Ba", "9e", 0.3356, 0, 0.5], ["Ni", "3a", 0, 0, 0], ["Ni", "6c", 0, 0, 0.2099], ["Ni", "6c", 0, 0, 0.4049], ["O", "9e", 0.8564, 0, 0.5], ["O", "18f", 0.0076, 0.1499, 0.6865], ["O", "18f", 0.014, 0.8596, 0.1239]], "relaxed_in": "r²SCAN+U (U = 2.4 eV on Ni)", "starting_structure": "a calculated one from the Materials Project"}, "values": {"sites": {"Ba1": {"Vzz_1e21_V_per_m2": 5.86, "asymmetry": 0.43, "isotope": "137Ba", "quadrupole_coupling_size_MHz": 33.5, "highest_NQR_line_MHz": 17.2}, "Ba2": {"Vzz_1e21_V_per_m2": 14.1, "asymmetry": 0.88, "isotope": "137Ba", "quadrupole_coupling_size_MHz": 80.6, "highest_NQR_line_MHz": 45.2}, "Ni1": {"Vzz_1e21_V_per_m2": 6.68, "asymmetry": 0.0, "isotope": "61Ni", "quadrupole_coupling_size_MHz": 26.1, "highest_NQR_line_MHz": 13.1}, "Ni2": {"Vzz_1e21_V_per_m2": 0.57, "asymmetry": 0.0, "isotope": "61Ni", "quadrupole_coupling_size_MHz": 2.23, "highest_NQR_line_MHz": 1.12}, "Ni3": {"Vzz_1e21_V_per_m2": 1.47, "asymmetry": 0.0, "isotope": "61Ni", "quadrupole_coupling_size_MHz": 5.74, "highest_NQR_line_MHz": 2.87}, "O1": {"Vzz_1e21_V_per_m2": -12.6, "asymmetry": 0.04, "Vzz_axis": "at right angles to c", "isotope": "17O", "quadrupole_coupling_size_MHz": 7.8, "highest_NQR_line_MHz": 2.34}, "O2": {"Vzz_1e21_V_per_m2": -11.6, "asymmetry": 0.38, "Vzz_axis": "at right angles to c", "isotope": "17O", "quadrupole_coupling_size_MHz": 7.15, "highest_NQR_line_MHz": 2.09}, "O3": {"Vzz_1e21_V_per_m2": 12.7, "asymmetry": 0.4, "Vzz_axis": "towards a neighbouring Ni", "isotope": "17O", "quadrupole_coupling_size_MHz": 7.89, "highest_NQR_line_MHz": 2.3}}}, "ground_state": {"method": "r²SCAN+U", "program": "our DFT code", "energy_above_hull_meV_per_atom": 0, "magnetic_order": "ferromagnetic", "kind_of_order_is_decided_in_this_method": false}, "notes_on_the_results": {"notes": ["By Löwdin's projections, O1's p orbital along the axis of Vzz holds 1.83 electrons, and the two across it 1.54 each on average; O2's p orbital along the axis of Vzz holds 1.82 electrons, and the two across it 1.56 each on average; O3's p orbital along the axis of Vzz holds 1.42 electrons, and the two across it 1.77 each on average. These counts move charge from anions to cations, so they compare only between sites with like neighbours, and to about 0.03 electron. They can explain a change of tens of percent in a gradient, but no smaller one.", "The gradient at Ni1, Ni2 and Ni3 is less sure than the known error says. In our repeats of gradients over 0.3 × 10²¹ V/m² that passed our other checks, our DFT code's and VASP's sizes differed by over a quarter at 17 of 48 sites of Ni and 12 of 44 of Ir, against 4% of all others.", "Where the asymmetry is near 1, Vzz's sign and axis say little.", "The remaining notes are on the crystal's structure and ground state.", "The magnetic order is undecided, since the lowest states are too close to rank with confidence. The spins lie 7.1 Å or more apart and hardly couple, so they would be paramagnetic at all but the lowest temperatures."]}, "run_times": {"this_property": ["Our DFT code, r²SCAN+U single point with electric field gradients (26 atoms, 128 k-points, spin-polarised): 56 s on 16 vCPUs (AMD EPYC).", "Our DFT code, r²SCAN+U single point (26 atoms, 128 k-points, spin-polarised): 1.7 min on 16 vCPUs (AMD EPYC).", "Together these used 42 vCPU-minutes."]}}